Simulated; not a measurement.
{"material": "amorphous Ta₀.₆Ge₀.₄O₂.₃ on GaN", "family": "amorphous insulators on GaN and silicon carbide", "design": {"channel": "GaN", "host": "Ta", "guest": "Ge", "share": 0.4, "nitrogen": 0}, "what": "one periodic stack of amorphous Ta₀.₆Ge₀.₄O₂.₃ and GaN(0001), with two interfaces", "formula": "Ga120Ta20Ge13H18N120O85", "method": "Quenched from the melt with the learned potential PET-MAD, and partly relaxed in r²SCAN with the channel's inner planes held. The barriers use this stack's line-up, HSE06 edges for the channel, and dielectric-dependent PBE0 edges for the vibrating glass. The channel is two mirrored halves, whose backs are capped with hydrogen and face each other across a gap.", "check_against_measurements": {"summary": "Barriers for holes were compared with 18 photoemission values from three groups, mostly of simple oxides on GaN. A change of insulator within one group's values was 0.63 eV off, against 1.03 eV for predicting no change, but among the metal oxides alone it was hardly better than predicting no change. Barriers for electrons failed the same check (1.6 eV off, no better than no change), and oxynitrides, the interface's own dipole and the other properties are unchecked.", "properties": {"barrier for holes": {"bar": "missed, with an error in a change of 0.63 eV, where 0.5 was allowed and predicting no change gives 1.03", "least_change_taken_as_resolved": "0.65 eV"}}, "failed": {"barrier for electrons": "an error in a change of 1.63 eV, against a bar of 0.50 and 1.60 for predicting no change"}}, "known_limit": "Against 12 measured cases on GaN and SiC, ten of this method's conduction edges were within about 0.8 eV, as often high as low. MgO's was about 3 eV too low, and that of an oxide of Al and Ti 1.5 eV too high. So a change in the barrier for electrons between insulators was no better than predicting none.", "caveats": ["By our own rule, a cell is partly crystallised if its cations' strongest Bragg peak is over half a perfect crystal's. Glassy ones have 0.15 to 0.4 of it, and some lie between.", "The hybrid's gaps of these glasses can miss those of real films by about 2 eV either way. Silica's is 9.9 eV against a measured 8.9 (Afanas'ev and Stesmans, 2000), and MgO's barriers on GaN are 2.3 eV for holes and 0.1 for electrons, against a measured 1.2 and 2.8 (Supardan and colleagues, 2019)."], "against_photoemission": "This very pair wasn't compared. In the check's Ta₂O₅ on GaN, the insulator's conduction edge over the channel's valence edge is 0.78 eV above one group's measured value, and the barrier for holes is 0.44 eV above one group's measured value. This design may miss by another amount.", "quench_ps": 13.8, "partly_crystallised": false, "strongest_bragg_peak_of_the_cations": 0.233, "barriers_ev": {"electrons": 1.569, "holes": 1.535}, "r2scan_gap_at_one_k_point_ev": 2.205, "largest_force_left_ev_angstrom": 0.072, "structure_from_learned_potential": {"lattice_angstrom": [[9.567, 5.524, 0.0], [-9.567, 5.524, 0.0], [0.0, 0.0, 46.424]], "sites_fractional": [["Ga", 0.9924, 0.4938, 0.6058], ["Ga", 0.1646, 0.8334, 0.6022], ["Ga", 0.9946, 0.997, 0.6044], ["Ga", 0.1671, 0.3376, 0.6053], ["Ga", 0.3343, 0.6688, 0.6055], ["Ga", 0.3313, 0.1649, 0.603], ["Ga", 0.4986, 0.4981, 0.6014], ["Ga", 0.6619, 0.8358, 0.606], ["Ga", 0.4963, 0.0012, 0.6025], ["Ga", 0.6634, 0.3329, 0.6022], ["Ga", 0.8369, 0.6678, 0.6046], ["Ga", 0.8296, 0.1653, 0.6037], ["N", 0.1628, 0.6616, 0.5922], ["N", 0.3291, 0.9997, 0.5885], ["N", 0.1628, 0.1668, 0.592], ["N", 0.3331, 0.5026, 0.5899], ["N", 0.4981, 0.8335, 0.5905], ["N", 0.4978, 0.3315, 0.589], ["N", 0.6675, 0.6698, 0.5922], ["N", 0.8287, 0.9983, 0.5907], ["N", 0.6641, 0.1671, 0.5895], ["N", 0.8305, 0.4989, 0.5899], ["N", 0.9987, 0.8353, 0.5894], ["N", 0.9987, 0.3314, 0.5907], ["Ga", 0.1662, 0.6652, 0.5492], ["Ga", 0.3329, 0.0001, 0.5475], ["Ga", 0.1658, 0.1668, 0.5491], ["Ga", 0.3326, 0.5004, 0.5483], ["Ga", 0.4999, 0.8329, 0.5486], ["Ga", 0.4999, 0.3327, 0.5475], ["Ga", 0.6677, 0.6682, 0.5491], ["Ga", 0.8325, 0.9997, 0.5487], ["Ga", 0.6665, 0.1667, 0.548], ["Ga", 0.8336, 0.5002, 0.5483], ["Ga", 0.9998, 0.8339, 0.5481], ["Ga", 0.0001, 0.3333, 0.5489], ["N", 0.0, 0.5, 0.5346], ["N", 0.1667, 0.8333, 0.5346], ["N", 0.0, 0.0, 0.5346], ["N", 0.1667, 0.3333, 0.5346], ["N", 0.3333, 0.6667, 0.5346], ["N", 0.3333, 0.1667, 0.5346], ["N", 0.5, 0.5, 0.5346], ["N", 0.6667, 0.8333, 0.5346], ["N", 0.5, 0.0, 0.5346], ["N", 0.6667, 0.3333, 0.5346], ["N", 0.8333, 0.6667, 0.5346], ["N", 0.8333, 0.1667, 0.5346], ["Ga", 0.0, 0.5, 0.4925], ["Ga", 0.1667, 0.8333, 0.4925], ["Ga", 0.0, 0.0, 0.4925], ["Ga", 0.1667, 0.3333, 0.4925], ["Ga", 0.3333, 0.6667, 0.4925], ["Ga", 0.3333, 0.1667, 0.4925], ["Ga", 0.5, 0.5, 0.4925], ["Ga", 0.6667, 0.8333, 0.4925], ["Ga", 0.5, 0.0, 0.4925], ["Ga", 0.6667, 0.3333, 0.4925], ["Ga", 0.8333, 0.6667, 0.4925], ["Ga", 0.8333, 0.1667, 0.4925], ["N", 0.1667, 0.6667, 0.4787], ["N", 0.3333, 1.0, 0.4787], ["N", 0.1667, 0.1667, 0.4787], ["N", 0.3333, 0.5, 0.4787], ["N", 0.5, 0.8333, 0.4787], ["N", 0.5, 0.3333, 0.4787], ["N", 0.6667, 0.6667, 0.4787], ["N", 0.8333, 1.0, 0.4787], ["N", 0.6667, 0.1667, 0.4787], ["N", 0.8333, 0.5, 0.4787], ["N", 0.0, 0.8333, 0.4787], ["N", 1.0, 0.3333, 0.4787], ["Ga", 0.1667, 0.6667, 0.4365], ["Ga", 0.3333, 1.0, 0.4365], ["Ga", 0.1667, 0.1667, 0.4365], ["Ga", 0.3333, 0.5, 0.4365], ["Ga", 0.5, 0.8333, 0.4365], ["Ga", 0.5, 0.3333, 0.4365], ["Ga", 0.6667, 0.6667, 0.4365], ["Ga", 0.8333, 1.0, 0.4365], ["Ga", 0.6667, 0.1667, 0.4365], ["Ga", 0.8333, 0.5, 0.4365], ["Ga", 0.0, 0.8333, 0.4365], ["Ga", 1.0, 0.3333, 0.4365], ["N", 0.0, 0.5, 0.4228], ["N", 0.1667, 0.8333, 0.4228], ["N", 0.0, 0.0, 0.4228], ["N", 0.1667, 0.3333, 0.4228], ["N", 0.3333, 0.6667, 0.4228], ["N", 0.3333, 0.1667, 0.4228], ["N", 0.5, 0.5, 0.4228], ["N", 0.6667, 0.8333, 0.4228], ["N", 0.5, 0.0, 0.4228], ["N", 0.6667, 0.3333, 0.4228], ["N", 0.8333, 0.6667, 0.4228], ["N", 0.8333, 0.1667, 0.4228], ["Ga", 0.0, 0.5, 0.3806], ["Ga", 0.1667, 0.8333, 0.3806], ["Ga", 0.0, 0.0, 0.3806], ["Ga", 0.1667, 0.3333, 0.3806], ["Ga", 0.3333, 0.6667, 0.3806], ["Ga", 0.3333, 0.1667, 0.3806], ["Ga", 0.5, 0.5, 0.3806], ["Ga", 0.6667, 0.8333, 0.3806], ["Ga", 0.5, 0.0, 0.3806], ["Ga", 0.6667, 0.3333, 0.3806], ["Ga", 0.8333, 0.6667, 0.3806], ["Ga", 0.8333, 0.1667, 0.3806], ["N", 0.1667, 0.6667, 0.3668], ["N", 0.3333, 1.0, 0.3668], ["N", 0.1667, 0.1667, 0.3668], ["N", 0.3333, 0.5, 0.3668], ["N", 0.5, 0.8333, 0.3668], ["N", 0.5, 0.3333, 0.3668], ["N", 0.6667, 0.6667, 0.3668], ["N", 0.8333, 1.0, 0.3668], ["N", 0.6667, 0.1667, 0.3668], ["N", 0.8333, 0.5, 0.3668], ["N", 0.0, 0.8333, 0.3668], ["N", 1.0, 0.3333, 0.3668], ["H", 0.3333, 1.0, 0.3448], ["H", 0.1667, 0.1667, 0.3448], ["H", 0.3333, 0.5, 0.3448], ["H", 0.5, 0.8333, 0.3448], ["H", 0.6667, 0.6667, 0.3448], ["H", 0.6667, 0.1667, 0.3448], ["H", 0.8333, 0.5, 0.3448], ["H", 0.0, 0.8333, 0.3448], ["H", 1.0, 0.3333, 0.3448], ["Ga", 0.9955, 0.5054, 0.0024], ["Ga", 0.1671, 0.835, 0.0007], ["Ga", 0.0023, 0.0045, 0.0009], ["Ga", 0.1671, 0.3381, 0.0001], ["Ga", 0.33, 0.6676, 0.9999], ["Ga", 0.3348, 0.1676, 0.0006], ["Ga", 0.5024, 0.5022, 0.0], ["Ga", 0.6687, 0.8361, 0.9988], ["Ga", 0.505, 0.0043, 0.9989], ["Ga", 0.6692, 0.34, 0.9983], ["Ga", 0.8353, 0.6738, 0.0009], ["Ga", 0.8379, 0.1724, 0.0003], ["N", 0.1656, 0.669, 0.0149], ["N", 0.3362, 0.9996, 0.0135], ["N", 0.1698, 0.1726, 0.0137], ["N", 0.3349, 0.5033, 0.0132], ["N", 0.4995, 0.8337, 0.0128], ["N", 0.5024, 0.3357, 0.0135], ["N", 0.6665, 0.6711, 0.0138], ["N", 0.835, 0.0052, 0.0137], ["N", 0.6715, 0.174, 0.0129], ["N", 0.8293, 0.5047, 0.0148], ["N", 0.0045, 0.8395, 0.015], ["N", 0.9998, 0.3382, 0.0139], ["Ga", 0.1669, 0.6674, 0.0564], ["Ga", 0.3339, 0.9995, 0.0556], ["Ga", 0.1674, 0.1674, 0.0558], ["Ga", 0.3339, 0.5007, 0.0555], ["Ga", 0.5001, 0.8334, 0.0551], ["Ga", 0.5011, 0.3339, 0.0555], ["Ga", 0.6667, 0.6675, 0.0557], ["Ga", 0.8333, 0.0004, 0.0558], ["Ga", 0.6674, 0.1681, 0.0553], ["Ga", 0.832, 0.5003, 0.0562], ["Ga", 0.0009, 0.8339, 0.0563], ["Ga", 0.9999, 0.3336, 0.0561], ["N", 0.0, 0.5, 0.0697], ["N", 0.1667, 0.8333, 0.0697], ["N", 0.0, 0.0, 0.0697], ["N", 0.1667, 0.3333, 0.0697], ["N", 0.3333, 0.6667, 0.0697], ["N", 0.3333, 0.1667, 0.0697], ["N", 0.5, 0.5, 0.0697], ["N", 0.6667, 0.8333, 0.0697], ["N", 0.5, 0.0, 0.0697], ["N", 0.6667, 0.3333, 0.0697], ["N", 0.8333, 0.6667, 0.0697], ["N", 0.8333, 0.1667, 0.0697], ["Ga", 0.0, 0.5, 0.1119], ["Ga", 0.1667, 0.8333, 0.1119], ["Ga", 0.0, 0.0, 0.1119], ["Ga", 0.1667, 0.3333, 0.1119], ["Ga", 0.3333, 0.6667, 0.1119], ["Ga", 0.3333, 0.1667, 0.1119], ["Ga", 0.5, 0.5, 0.1119], ["Ga", 0.6667, 0.8333, 0.1119], ["Ga", 0.5, 0.0, 0.1119], ["Ga", 0.6667, 0.3333, 0.1119], ["Ga", 0.8333, 0.6667, 0.1119], ["Ga", 0.8333, 0.1667, 0.1119], ["N", 0.1667, 0.6667, 0.1257], ["N", 0.3333, 1.0, 0.1257], ["N", 0.1667, 0.1667, 0.1257], ["N", 0.3333, 0.5, 0.1257], ["N", 0.5, 0.8333, 0.1257], ["N", 0.5, 0.3333, 0.1257], ["N", 0.6667, 0.6667, 0.1257], ["N", 0.8333, 1.0, 0.1257], ["N", 0.6667, 0.1667, 0.1257], ["N", 0.8333, 0.5, 0.1257], ["N", 0.0, 0.8333, 0.1257], ["N", 1.0, 0.3333, 0.1257], ["Ga", 0.1667, 0.6667, 0.1678], ["Ga", 0.3333, 1.0, 0.1678], ["Ga", 0.1667, 0.1667, 0.1678], ["Ga", 0.3333, 0.5, 0.1678], ["Ga", 0.5, 0.8333, 0.1678], ["Ga", 0.5, 0.3333, 0.1678], ["Ga", 0.6667, 0.6667, 0.1678], ["Ga", 0.8333, 1.0, 0.1678], ["Ga", 0.6667, 0.1667, 0.1678], ["Ga", 0.8333, 0.5, 0.1678], ["Ga", 0.0, 0.8333, 0.1678], ["Ga", 1.0, 0.3333, 0.1678], ["N", 0.0, 0.5, 0.1816], ["N", 0.1667, 0.8333, 0.1816], ["N", 0.0, 0.0, 0.1816], ["N", 0.1667, 0.3333, 0.1816], ["N", 0.3333, 0.6667, 0.1816], ["N", 0.3333, 0.1667, 0.1816], ["N", 0.5, 0.5, 0.1816], ["N", 0.6667, 0.8333, 0.1816], ["N", 0.5, 0.0, 0.1816], ["N", 0.6667, 0.3333, 0.1816], ["N", 0.8333, 0.6667, 0.1816], ["N", 0.8333, 0.1667, 0.1816], ["Ga", 0.0, 0.5, 0.2238], ["Ga", 0.1667, 0.8333, 0.2238], ["Ga", 0.0, 0.0, 0.2238], ["Ga", 0.1667, 0.3333, 0.2238], ["Ga", 0.3333, 0.6667, 0.2238], ["Ga", 0.3333, 0.1667, 0.2238], ["Ga", 0.5, 0.5, 0.2238], ["Ga", 0.6667, 0.8333, 0.2238], ["Ga", 0.5, 0.0, 0.2238], ["Ga", 0.6667, 0.3333, 0.2238], ["Ga", 0.8333, 0.6667, 0.2238], ["Ga", 0.8333, 0.1667, 0.2238], ["N", 0.1667, 0.6667, 0.2376], ["N", 0.3333, 1.0, 0.2376], ["N", 0.1667, 0.1667, 0.2376], ["N", 0.3333, 0.5, 0.2376], ["N", 0.5, 0.8333, 0.2376], ["N", 0.5, 0.3333, 0.2376], ["N", 0.6667, 0.6667, 0.2376], ["N", 0.8333, 1.0, 0.2376], ["N", 0.6667, 0.1667, 0.2376], ["N", 0.8333, 0.5, 0.2376], ["N", 0.0, 0.8333, 0.2376], ["N", 1.0, 0.3333, 0.2376], ["H", 0.3333, 1.0, 0.2595], ["H", 0.1667, 0.1667, 0.2595], ["H", 0.3333, 0.5, 0.2595], ["H", 0.5, 0.8333, 0.2595], ["H", 0.6667, 0.6667, 0.2595], ["H", 0.6667, 0.1667, 0.2595], ["H", 0.8333, 0.5, 0.2595], ["H", 0.0, 0.8333, 0.2595], ["H", 1.0, 0.3333, 0.2595], ["O", 0.4751, 0.4582, 0.6408], ["O", 0.2136, 0.4425, 0.717], ["O", 0.2763, 0.2583, 0.8586], ["Ta", 0.2157, 0.205, 0.8192], ["O", 0.4072, 0.7438, 0.7236], ["Ta", 0.4738, 0.2192, 0.771], ["O", 0.1479, 0.8155, 0.9591], ["O", 0.0062, 0.434, 0.9199], ["Ge", 0.3286, 0.1197, 0.9279], ["O", 0.9118, 0.9511, 0.7441], ["O", 0.9762, 0.5225, 0.9633], ["O", 0.6838, 0.5106, 0.9129], ["Ge", 0.6812, 0.0036, 0.945], ["O", 0.3768, 0.2922, 0.9141], ["Ge", 0.3484, 0.4942, 0.6587], ["O", 0.8642, 0.7994, 0.6898], ["Ge", 0.272, 0.5929, 0.7391], ["O", 0.2406, 0.701, 0.9038], ["Ta", 0.6879, 0.646, 0.714], ["O", 0.9254, 0.3888, 0.8331], ["Ta", 0.4719, 0.5159, 0.7795], ["O", 0.773, 0.2927, 0.6945], ["O", 0.0262, 0.1616, 0.8329], ["O", 0.3051, 0.3789, 0.8036], ["O", 0.8807, 0.6732, 0.6421], ["O", 0.3715, 0.1625, 0.963], ["O", 0.5946, 0.6458, 0.8058], ["Ta", 0.4771, 0.7904, 0.6856], ["O", 0.3545, 0.1677, 0.8061], ["O", 0.5756, 0.2104, 0.8569], ["O", 0.4489, 0.0874, 0.9103], ["O", 0.5667, 0.6136, 0.744], ["O", 0.1581, 0.675, 0.8432], ["O", 0.6669, 0.8128, 0.7015], ["Ta", 0.3284, 0.984, 0.6677], ["Ge", 0.6547, 0.1442, 0.7145], ["Ta", 0.8146, 0.4349, 0.9263], ["O", 0.1676, 0.8511, 0.6415], ["O", 0.5145, 0.5127, 0.961], ["O", 0.339, 0.5753, 0.7711], ["Ge", 0.8097, 0.3099, 0.6579], ["O", 0.4362, 0.9089, 0.8692], ["O", 0.1254, 0.6049, 0.746], ["O", 0.9411, 0.7404, 0.8507], ["O", 0.2354, 0.4978, 0.8694], ["O", 0.1257, 0.1469, 0.7241], ["Ta", 0.2621, 0.3664, 0.8881], ["Ta", 0.9628, 0.6063, 0.756], ["O", 0.854, 0.1707, 0.9555], ["Ge", 0.8591, 0.2484, 0.7682], ["O", 0.6576, 0.8568, 0.6469], ["Ta", 0.107, 0.993, 0.7542], ["O", 0.3028, 0.074, 0.7521], ["O", 0.5687, 0.4113, 0.78], ["Ge", 0.8478, 0.0856, 0.8323], ["Ge", 0.0181, 0.2945, 0.9369], ["O", 0.802, 0.1604, 0.6429], ["O", 0.7451, 0.1298, 0.8539], ["Ta", 0.9954, 0.8567, 0.9391], ["O", 0.6241, 0.4834, 0.6912], ["O", 0.3401, 0.3293, 0.686], ["Ge", 0.5151, 0.4664, 0.9265], ["Ta", 0.5772, 0.0829, 0.8858], ["O", 0.3766, 0.3408, 0.7491], ["O", 0.4597, 0.712, 0.8446], ["O", 0.8571, 0.3995, 0.7614], ["Ta", 0.0103, 0.7671, 0.6725], ["O", 0.1872, 0.3747, 0.6444], ["O", 0.7636, 0.9047, 0.8295], ["O", 0.9507, 0.9727, 0.6437], ["O", 0.883, 0.837, 0.9062], ["O", 0.8622, 0.5144, 0.8766], ["O", 0.9986, 0.6392, 0.6967], ["O", 0.5501, 0.0232, 0.9606], ["O", 0.7283, 0.2689, 0.9074], ["O", 0.7026, 0.3685, 0.9588], ["Ge", 0.9376, 0.1091, 0.7309], ["O", 0.3234, 0.824, 0.6826], ["O", 0.0891, 0.2509, 0.907], ["O", 0.0611, 0.8096, 0.7525], ["O", 0.1524, 0.3489, 0.961], ["O", 0.4652, 0.1588, 0.6888], ["O", 0.5979, 0.1927, 0.7955], ["O", 0.8077, 0.6161, 0.7374], ["O", 0.6911, 0.8659, 0.9596], ["O", 0.018, 0.0063, 0.9617], ["O", 0.3561, 0.1674, 0.6425], ["O", 0.5913, 0.9943, 0.6936], ["O", 0.9699, 0.6641, 0.9183], ["O", 0.6579, 0.3272, 0.6437], ["Ta", 0.8324, 0.6737, 0.8835], ["Ta", 0.714, 0.2741, 0.8283], ["O", 0.7454, 0.4557, 0.8253], ["O", 0.4291, 0.5267, 0.9036], ["O", 0.9732, 0.6279, 0.7956], ["O", 0.1, 0.0525, 0.7908], ["O", 0.8588, 0.7191, 0.9631], ["Ta", 0.3083, 0.7075, 0.8659], ["Ge", 0.2677, 0.3189, 0.7207], ["Ge", 0.6252, 0.7385, 0.8381], ["O", 0.3718, 0.6628, 0.6448], ["O", 0.4594, 0.989, 0.6403], ["O", 0.8972, 0.1012, 0.6939], ["O", 0.5741, 0.1996, 0.739], ["O", 0.6677, 0.9997, 0.9079], ["O", 0.6721, 0.6621, 0.8654], ["Ta", 0.9484, 0.5692, 0.8365], ["O", 0.1663, 0.9924, 0.9167], ["O", 0.1613, 0.9465, 0.6888], ["O", 0.9537, 0.4562, 0.6444], ["O", 0.2764, 0.6572, 0.9614], ["Ta", 0.1357, 0.6514, 0.939], ["Ta", 0.817, 0.9346, 0.6722], ["Ta", 0.4978, 0.3183, 0.6685], ["O", 0.7636, 0.117, 0.7406], ["O", 0.4542, 0.5999, 0.6869], ["O", 0.0106, 0.2498, 0.7563], ["O", 0.8053, 0.1649, 0.8017]]}, "structure_after_r2scan": {"lattice_angstrom": [[9.567, 5.524, 0.0], [-9.567, 5.524, 0.0], [0.0, 0.0, 46.424]], "sites_fractional": [["Ga", 0.9944, 0.4929, 0.6062], ["Ga", 0.1651, 0.8319, 0.6026], ["Ga", 0.9961, 0.9961, 0.6045], ["Ga", 0.1693, 0.3373, 0.606], ["Ga", 0.336, 0.6666, 0.6067], ["Ga", 0.3323, 0.1637, 0.6032], ["Ga", 0.5006, 0.4967, 0.6015], ["Ga", 0.6632, 0.8347, 0.6057], ["Ga", 0.496, 0.9983, 0.6033], ["Ga", 0.6652, 0.3312, 0.6019], ["Ga", 0.8379, 0.6662, 0.6047], ["Ga", 0.8314, 0.1636, 0.6036], ["N", 0.165, 0.6608, 0.5928], ["N", 0.33, 0.998, 0.5889], ["N", 0.1643, 0.1663, 0.5922], ["N", 0.3353, 0.5021, 0.5903], ["N", 0.4981, 0.8312, 0.5908], ["N", 0.4993, 0.3299, 0.5891], ["N", 0.6691, 0.6687, 0.5922], ["N", 0.8301, 0.9971, 0.5906], ["N", 0.6646, 0.1642, 0.5899], ["N", 0.8324, 0.4978, 0.5901], ["N", 0.9996, 0.8337, 0.5896], ["N", 0.0005, 0.3306, 0.591], ["Ga", 0.1666, 0.6651, 0.5494], ["Ga", 0.333, 0.9999, 0.5478], ["Ga", 0.166, 0.1669, 0.5492], ["Ga", 0.3328, 0.5005, 0.5485], ["Ga", 0.4995, 0.8325, 0.5488], ["Ga", 0.4999, 0.3325, 0.5475], ["Ga", 0.668, 0.668, 0.549], ["Ga", 0.8327, 0.9995, 0.5486], ["Ga", 0.6663, 0.166, 0.5481], ["Ga", 0.8339, 0.5002, 0.5484], ["Ga", 1.0, 0.8337, 0.5482], ["Ga", 0.0005, 0.3333, 0.549], ["N", 0.0, 0.5, 0.5346], ["N", 0.1667, 0.8333, 0.5346], ["N", 0.0, 0.0, 0.5346], ["N", 0.1667, 0.3333, 0.5346], ["N", 0.3333, 0.6667, 0.5346], ["N", 0.3333, 0.1667, 0.5346], ["N", 0.5, 0.5, 0.5346], ["N", 0.6667, 0.8333, 0.5346], ["N", 0.5, 0.0, 0.5346], ["N", 0.6667, 0.3333, 0.5346], ["N", 0.8333, 0.6667, 0.5346], ["N", 0.8333, 0.1667, 0.5346], ["Ga", 0.0, 0.5, 0.4925], ["Ga", 0.1667, 0.8333, 0.4925], ["Ga", 0.0, 0.0, 0.4925], ["Ga", 0.1667, 0.3333, 0.4925], ["Ga", 0.3333, 0.6667, 0.4925], ["Ga", 0.3333, 0.1667, 0.4925], ["Ga", 0.5, 0.5, 0.4925], ["Ga", 0.6667, 0.8333, 0.4925], ["Ga", 0.5, 0.0, 0.4925], ["Ga", 0.6667, 0.3333, 0.4925], ["Ga", 0.8333, 0.6667, 0.4925], ["Ga", 0.8333, 0.1667, 0.4925], ["N", 0.1667, 0.6667, 0.4787], ["N", 0.3333, 1.0, 0.4787], ["N", 0.1667, 0.1667, 0.4787], ["N", 0.3333, 0.5, 0.4787], ["N", 0.5, 0.8333, 0.4787], ["N", 0.5, 0.3333, 0.4787], ["N", 0.6667, 0.6667, 0.4787], ["N", 0.8333, 1.0, 0.4787], ["N", 0.6667, 0.1667, 0.4787], ["N", 0.8333, 0.5, 0.4787], ["N", 0.0, 0.8333, 0.4787], ["N", 1.0, 0.3333, 0.4787], ["Ga", 0.1667, 0.6667, 0.4365], ["Ga", 0.3333, 1.0, 0.4365], ["Ga", 0.1667, 0.1667, 0.4365], ["Ga", 0.3333, 0.5, 0.4365], ["Ga", 0.5, 0.8333, 0.4365], ["Ga", 0.5, 0.3333, 0.4365], ["Ga", 0.6667, 0.6667, 0.4365], ["Ga", 0.8333, 1.0, 0.4365], ["Ga", 0.6667, 0.1667, 0.4365], ["Ga", 0.8333, 0.5, 0.4365], ["Ga", 0.0, 0.8333, 0.4365], ["Ga", 1.0, 0.3333, 0.4365], ["N", 0.0, 0.5, 0.4228], ["N", 0.1667, 0.8333, 0.4228], ["N", 0.0, 0.0, 0.4228], ["N", 0.1667, 0.3333, 0.4228], ["N", 0.3333, 0.6667, 0.4228], ["N", 0.3333, 0.1667, 0.4228], ["N", 0.5, 0.5, 0.4228], ["N", 0.6667, 0.8333, 0.4228], ["N", 0.5, 0.0, 0.4228], ["N", 0.6667, 0.3333, 0.4228], ["N", 0.8333, 0.6667, 0.4228], ["N", 0.8333, 0.1667, 0.4228], ["Ga", 0.0, 0.5, 0.3806], ["Ga", 0.1667, 0.8333, 0.3806], ["Ga", 0.0, 0.0, 0.3806], ["Ga", 0.1667, 0.3333, 0.3806], ["Ga", 0.3333, 0.6667, 0.3806], ["Ga", 0.3333, 0.1667, 0.3806], ["Ga", 0.5, 0.5, 0.3806], ["Ga", 0.6667, 0.8333, 0.3806], ["Ga", 0.5, 0.0, 0.3806], ["Ga", 0.6667, 0.3333, 0.3806], ["Ga", 0.8333, 0.6667, 0.3806], ["Ga", 0.8333, 0.1667, 0.3806], ["N", 0.1667, 0.6667, 0.3668], ["N", 0.3333, 1.0, 0.3668], ["N", 0.1667, 0.1667, 0.3668], ["N", 0.3333, 0.5, 0.3668], ["N", 0.5, 0.8333, 0.3668], ["N", 0.5, 0.3333, 0.3668], ["N", 0.6667, 0.6667, 0.3668], ["N", 0.8333, 1.0, 0.3668], ["N", 0.6667, 0.1667, 0.3668], ["N", 0.8333, 0.5, 0.3668], ["N", 0.0, 0.8333, 0.3668], ["N", 1.0, 0.3333, 0.3668], ["H", 0.3333, 1.0, 0.3448], ["H", 0.1667, 0.1667, 0.3448], ["H", 0.3333, 0.5, 0.3448], ["H", 0.5, 0.8333, 0.3448], ["H", 0.6667, 0.6667, 0.3448], ["H", 0.6667, 0.1667, 0.3448], ["H", 0.8333, 0.5, 0.3448], ["H", 0.0, 0.8333, 0.3448], ["H", 1.0, 0.3333, 0.3448], ["Ga", 0.9948, 0.5031, 0.0024], ["Ga", 0.1664, 0.8321, 0.0005], ["Ga", 0.0019, 0.0017, 0.0006], ["Ga", 0.1671, 0.3357, 0.0002], ["Ga", 0.3296, 0.6652, 1.0], ["Ga", 0.3346, 0.1652, 0.0005], ["Ga", 0.5024, 0.4998, 0.9997], ["Ga", 0.6684, 0.8346, 0.9988], ["Ga", 0.5053, 0.0028, 0.999], ["Ga", 0.6685, 0.3375, 0.999], ["Ga", 0.8349, 0.6713, 0.0006], ["Ga", 0.8381, 0.1707, 0.0002], ["N", 0.1652, 0.6669, 0.0149], ["N", 0.3358, 0.997, 0.0134], ["N", 0.1694, 0.1697, 0.0136], ["N", 0.3352, 0.5012, 0.0131], ["N", 0.4992, 0.8317, 0.0128], ["N", 0.5015, 0.3334, 0.0137], ["N", 0.6665, 0.6693, 0.0135], ["N", 0.8353, 0.0035, 0.0136], ["N", 0.6718, 0.172, 0.0132], ["N", 0.8292, 0.5031, 0.015], ["N", 0.0041, 0.837, 0.0148], ["N", 0.0, 0.3365, 0.0139], ["Ga", 0.1668, 0.6673, 0.0564], ["Ga", 0.3338, 0.9991, 0.0556], ["Ga", 0.1672, 0.167, 0.0557], ["Ga", 0.334, 0.5004, 0.0555], ["Ga", 0.4999, 0.8331, 0.0551], ["Ga", 0.5008, 0.3337, 0.0556], ["Ga", 0.6667, 0.6673, 0.0555], ["Ga", 0.8334, 0.0003, 0.0557], ["Ga", 0.6674, 0.1678, 0.0555], ["Ga", 0.832, 0.5004, 0.0563], ["Ga", 0.0007, 0.8336, 0.0562], ["Ga", 0.9998, 0.3334, 0.0561], ["N", 0.0, 0.5, 0.0697], ["N", 0.1667, 0.8333, 0.0697], ["N", 0.0, 0.0, 0.0697], ["N", 0.1667, 0.3333, 0.0697], ["N", 0.3333, 0.6667, 0.0697], ["N", 0.3333, 0.1667, 0.0697], ["N", 0.5, 0.5, 0.0697], ["N", 0.6667, 0.8333, 0.0697], ["N", 0.5, 0.0, 0.0697], ["N", 0.6667, 0.3333, 0.0697], ["N", 0.8333, 0.6667, 0.0697], ["N", 0.8333, 0.1667, 0.0697], ["Ga", 0.0, 0.5, 0.1119], ["Ga", 0.1667, 0.8333, 0.1119], ["Ga", 0.0, 0.0, 0.1119], ["Ga", 0.1667, 0.3333, 0.1119], ["Ga", 0.3333, 0.6667, 0.1119], ["Ga", 0.3333, 0.1667, 0.1119], ["Ga", 0.5, 0.5, 0.1119], ["Ga", 0.6667, 0.8333, 0.1119], ["Ga", 0.5, 0.0, 0.1119], ["Ga", 0.6667, 0.3333, 0.1119], ["Ga", 0.8333, 0.6667, 0.1119], ["Ga", 0.8333, 0.1667, 0.1119], ["N", 0.1667, 0.6667, 0.1257], ["N", 0.3333, 1.0, 0.1257], ["N", 0.1667, 0.1667, 0.1257], ["N", 0.3333, 0.5, 0.1257], ["N", 0.5, 0.8333, 0.1257], ["N", 0.5, 0.3333, 0.1257], ["N", 0.6667, 0.6667, 0.1257], ["N", 0.8333, 1.0, 0.1257], ["N", 0.6667, 0.1667, 0.1257], ["N", 0.8333, 0.5, 0.1257], ["N", 0.0, 0.8333, 0.1257], ["N", 1.0, 0.3333, 0.1257], ["Ga", 0.1667, 0.6667, 0.1678], ["Ga", 0.3333, 1.0, 0.1678], ["Ga", 0.1667, 0.1667, 0.1678], ["Ga", 0.3333, 0.5, 0.1678], ["Ga", 0.5, 0.8333, 0.1678], ["Ga", 0.5, 0.3333, 0.1678], ["Ga", 0.6667, 0.6667, 0.1678], ["Ga", 0.8333, 1.0, 0.1678], ["Ga", 0.6667, 0.1667, 0.1678], ["Ga", 0.8333, 0.5, 0.1678], ["Ga", 0.0, 0.8333, 0.1678], ["Ga", 1.0, 0.3333, 0.1678], ["N", 0.0, 0.5, 0.1816], ["N", 0.1667, 0.8333, 0.1816], ["N", 0.0, 0.0, 0.1816], ["N", 0.1667, 0.3333, 0.1816], ["N", 0.3333, 0.6667, 0.1816], ["N", 0.3333, 0.1667, 0.1816], ["N", 0.5, 0.5, 0.1816], ["N", 0.6667, 0.8333, 0.1816], ["N", 0.5, 0.0, 0.1816], ["N", 0.6667, 0.3333, 0.1816], ["N", 0.8333, 0.6667, 0.1816], ["N", 0.8333, 0.1667, 0.1816], ["Ga", 0.0, 0.5, 0.2238], ["Ga", 0.1667, 0.8333, 0.2238], ["Ga", 0.0, 0.0, 0.2238], ["Ga", 0.1667, 0.3333, 0.2238], ["Ga", 0.3333, 0.6667, 0.2238], ["Ga", 0.3333, 0.1667, 0.2238], ["Ga", 0.5, 0.5, 0.2238], ["Ga", 0.6667, 0.8333, 0.2238], ["Ga", 0.5, 0.0, 0.2238], ["Ga", 0.6667, 0.3333, 0.2238], ["Ga", 0.8333, 0.6667, 0.2238], ["Ga", 0.8333, 0.1667, 0.2238], ["N", 0.1667, 0.6667, 0.2376], ["N", 0.3333, 1.0, 0.2376], ["N", 0.1667, 0.1667, 0.2376], ["N", 0.3333, 0.5, 0.2376], ["N", 0.5, 0.8333, 0.2376], ["N", 0.5, 0.3333, 0.2376], ["N", 0.6667, 0.6667, 0.2376], ["N", 0.8333, 1.0, 0.2376], ["N", 0.6667, 0.1667, 0.2376], ["N", 0.8333, 0.5, 0.2376], ["N", 0.0, 0.8333, 0.2376], ["N", 1.0, 0.3333, 0.2376], ["H", 0.3333, 1.0, 0.2595], ["H", 0.1667, 0.1667, 0.2595], ["H", 0.3333, 0.5, 0.2595], ["H", 0.5, 0.8333, 0.2595], ["H", 0.6667, 0.6667, 0.2595], ["H", 0.6667, 0.1667, 0.2595], ["H", 0.8333, 0.5, 0.2595], ["H", 0.0, 0.8333, 0.2595], ["H", 1.0, 0.3333, 0.2595], ["O", 0.4826, 0.4557, 0.6408], ["O", 0.2213, 0.4446, 0.713], ["O", 0.2788, 0.2584, 0.858], ["Ta", 0.2151, 0.202, 0.8189], ["O", 0.4092, 0.7368, 0.7214], ["Ta", 0.4742, 0.2165, 0.7716], ["O", 0.1443, 0.8053, 0.9593], ["O", 0.0126, 0.4338, 0.9202], ["Ge", 0.331, 0.116, 0.9276], ["O", 0.9136, 0.9556, 0.744], ["O", 0.9745, 0.5159, 0.9634], ["O", 0.6874, 0.5062, 0.9126], ["Ge", 0.684, 0.0025, 0.9448], ["O", 0.3769, 0.288, 0.9142], ["Ge", 0.3568, 0.4884, 0.6605], ["O", 0.8596, 0.7999, 0.6887], ["Ge", 0.2686, 0.5886, 0.7365], ["O", 0.2451, 0.7026, 0.9037], ["Ta", 0.6758, 0.6468, 0.7121], ["O", 0.9317, 0.3944, 0.8305], ["Ta", 0.4655, 0.5119, 0.7784], ["O", 0.7735, 0.2924, 0.6945], ["O", 0.026, 0.1589, 0.833], ["O", 0.3025, 0.3756, 0.8031], ["O", 0.8783, 0.6674, 0.6425], ["O", 0.3687, 0.1524, 0.9631], ["O", 0.5839, 0.6435, 0.8049], ["Ta", 0.4809, 0.7942, 0.684], ["O", 0.3545, 0.1645, 0.8064], ["O", 0.588, 0.2217, 0.8578], ["O", 0.4576, 0.0908, 0.9107], ["O", 0.5635, 0.6145, 0.7435], ["O", 0.1637, 0.6794, 0.8418], ["O", 0.6718, 0.8253, 0.7018], ["Ta", 0.3254, 0.9819, 0.6678], ["Ge", 0.6565, 0.1435, 0.7147], ["Ta", 0.8159, 0.4342, 0.928], ["O", 0.1642, 0.8474, 0.642], ["O", 0.5146, 0.5033, 0.9607], ["O", 0.3278, 0.5645, 0.7689], ["Ge", 0.8152, 0.3072, 0.6581], ["O", 0.4399, 0.9138, 0.8693], ["O", 0.1225, 0.6005, 0.7427], ["O", 0.9475, 0.7442, 0.8482], ["O", 0.2396, 0.5013, 0.8697], ["O", 0.1281, 0.1476, 0.7231], ["Ta", 0.2652, 0.367, 0.8875], ["Ta", 0.9584, 0.6063, 0.7508], ["O", 0.8566, 0.168, 0.9557], ["Ge", 0.8655, 0.255, 0.767], ["O", 0.6581, 0.8573, 0.6464], ["Ta", 0.1074, 0.9926, 0.7536], ["O", 0.3031, 0.0742, 0.7524], ["O", 0.5639, 0.4081, 0.7805], ["Ge", 0.8482, 0.0847, 0.8307], ["Ge", 0.0208, 0.2911, 0.9366], ["O", 0.8082, 0.1575, 0.6433], ["O", 0.7493, 0.1303, 0.8531], ["Ta", 0.9955, 0.8485, 0.9385], ["O", 0.6247, 0.4743, 0.6918], ["O", 0.3449, 0.3322, 0.6847], ["Ge", 0.5181, 0.4618, 0.9259], ["Ta", 0.5844, 0.0872, 0.8854], ["O", 0.3778, 0.3413, 0.7478], ["O", 0.4663, 0.7156, 0.8463], ["O", 0.8538, 0.3997, 0.7589], ["Ta", 0.0052, 0.7644, 0.6731], ["O", 0.195, 0.3758, 0.6448], ["O", 0.7635, 0.9035, 0.828], ["O", 0.9536, 0.9709, 0.6437], ["O", 0.8868, 0.8282, 0.9052], ["O", 0.8692, 0.5162, 0.873], ["O", 0.9881, 0.6401, 0.6996], ["O", 0.5536, 0.0212, 0.9609], ["O", 0.7365, 0.2702, 0.9081], ["O", 0.7002, 0.3634, 0.9596], ["Ge", 0.9417, 0.113, 0.7301], ["O", 0.3227, 0.8258, 0.684], ["O", 0.0932, 0.2498, 0.9067], ["O", 0.0617, 0.8096, 0.7514], ["O", 0.1527, 0.341, 0.9612], ["O", 0.4631, 0.1566, 0.6892], ["O", 0.5966, 0.1891, 0.7964], ["O", 0.8004, 0.6213, 0.7359], ["O", 0.6917, 0.8634, 0.9596], ["O", 0.0145, 0.9956, 0.9614], ["O", 0.3585, 0.1624, 0.6425], ["O", 0.5923, 0.9967, 0.6929], ["O", 0.9697, 0.6541, 0.9178], ["O", 0.6622, 0.322, 0.6435], ["Ta", 0.8383, 0.6693, 0.8808], ["Ta", 0.72, 0.2801, 0.8279], ["O", 0.749, 0.4592, 0.823], ["O", 0.433, 0.5246, 0.9036], ["O", 0.9733, 0.6252, 0.7916], ["O", 0.0995, 0.0497, 0.7904], ["O", 0.8583, 0.7088, 0.9625], ["Ta", 0.3111, 0.7115, 0.8655], ["Ge", 0.2701, 0.3177, 0.7192], ["Ge", 0.6272, 0.7372, 0.8372], ["O", 0.3723, 0.6591, 0.6468], ["O", 0.4575, 0.9773, 0.6412], ["O", 0.9033, 0.108, 0.6932], ["O", 0.5747, 0.1948, 0.7395], ["O", 0.6728, 0.0016, 0.9077], ["O", 0.6762, 0.6568, 0.8632], ["Ta", 0.9561, 0.5763, 0.8322], ["O", 0.1699, 0.9842, 0.9169], ["O", 0.1567, 0.9422, 0.689], ["O", 0.9583, 0.4555, 0.6451], ["O", 0.2745, 0.649, 0.9615], ["Ta", 0.1369, 0.6441, 0.9384], ["Ta", 0.8185, 0.9409, 0.6715], ["Ta", 0.508, 0.3177, 0.668], ["O", 0.7687, 0.1185, 0.7401], ["O", 0.4832, 0.6089, 0.6858], ["O", 0.0174, 0.258, 0.7548], ["O", 0.8114, 0.1688, 0.8003]]}, "definitions": "The barrier for holes is the channel's valence edge less the insulator's, and that for electrons is the insulator's conduction edge less the channel's. By our own rule, the glass's valence edge passes over one filled level for every 20 anions, which in oxides usually puts it 0.2 to 0.7 eV under the highest, and with nitrogen can put it further. Its conduction edge passes over up to as many empty levels that are spread over fewer than ten atoms.", "run_times": ["r²SCAN and HSE06 on the channel's crystal (4 atoms): 11 s on 16 vCPUs (Intel Xeon).", "melt, quench and vibrations of the glass with PET-MAD, 6 runs (99 atoms): 1,919 to 2,270 s each on 4 vCPUs (AMD EPYC).", "r²SCAN relaxation of the glass in the DFT code, 6 runs (99 atoms): 188 to 647 s each on 16 vCPUs (AMD EPYC, Intel Xeon).", "levels of the glass in the DFT code, once with HSE06 and twice with dielectric-dependent PBE0, 6 runs (99 atoms): 262 to 554 s each on 16 vCPUs (AMD EPYC, Intel Xeon).", "melt and quench of the insulator on the channel with PET-MAD, 10 runs (286 atoms): 728 to 1,750 s each on 16 vCPUs (AMD EPYC, Intel Xeon).", "r²SCAN relaxation of the stack in the DFT code, 10 runs (376 atoms): 427 to 840 s each on 16 vCPUs (AMD EPYC, Intel Xeon)."]}